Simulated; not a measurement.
{"formula": "Sc2NiGe", "space_group": "P2_1/m", "property": "electric field gradients and quadrupole couplings", "method": {"name": "r²SCAN", "program": "our DFT code", "known_error": "In our tests on 74 crystals, 83 quadrupole couplings of various elements lay typically 10% from the measured ones, and within 25% four times in five, though small ones can be far off."}, "notes": ["The gradients are for atoms at rest. Vzz is the tensor's principal value of largest size. A coupling is the size of eQVzz/h, for the isotope's tabulated quadrupole moment Q (Stone, IAEA, INDC(NDS)-0833, 2021). A site's number counts its element's sites in the structure's order.", "The gradient at Ni is less sure than the known error says. In our repeats of gradients over 0.3 × 10²¹ V/m² that passed our other checks, our DFT code's and VASP's sizes differed by over a quarter at 17 of 48 sites of Ni and 12 of 44 of Ir, against 4% of all others."], "caution": "Some of these results are doubtful; see the notes after them.", "values": {"sites": {"Sc1": {"Vzz_1e21_V_per_m2": -0.9, "asymmetry": 0.64, "Vzz_axis": "towards a neighbouring Ni", "isotope": "45Sc", "quadrupole_coupling_size_MHz": 4.77, "highest_NQR_line_MHz": 0.978}, "Sc2": {"Vzz_1e21_V_per_m2": -0.31, "asymmetry": 0.34, "Vzz_axis": "at 48° to its shortest bond (to Ni)", "isotope": "45Sc", "quadrupole_coupling_size_MHz": 1.66, "highest_NQR_line_MHz": 0.352}, "Ni": {"Vzz_1e21_V_per_m2": 6.33, "asymmetry": 0.17, "isotope": "61Ni", "quadrupole_coupling_size_MHz": 24.8, "highest_NQR_line_MHz": 12.5}, "Ge": {"Vzz_1e21_V_per_m2": 5.46, "asymmetry": 0.41, "isotope": "73Ge", "quadrupole_coupling_size_MHz": 25.9, "highest_NQR_line_MHz": 4.25}}}, "structure": {"cell": {"a": 5.41, "b": 3.99, "c": 7.039, "beta": 110.25}, "sites": [["Sc", "2e", 0.2086, 0.25, 0.4437], ["Sc", "2e", 0.225, 0.25, 0.9111], ["Ni", "2e", 0.6356, 0.25, 0.2882], ["Ge", "2e", 0.6677, 0.25, 0.7891]], "relaxed_in": "r²SCAN", "starting_structure": "a calculated one from the Alexandria database"}, "ground_state": {"method": "r²SCAN", "program": "our DFT code", "energy_above_hull_meV_per_atom": 32, "magnetic_order": "none"}, "notes_on_the_results": {"notes": ["At Ni and Ge, a coarser mesh of k-points may change the gradient by up to a quarter, or by 0.04 × 10²¹ V/m² where it is small."]}, "run_times": {"this_property": ["Our DFT code, r²SCAN single point with electric field gradients, 2 runs (8 atoms): 32 s (1,280 k-points) and 53 s (2,688 k-points) on 16 vCPUs (AMD EPYC)."]}}